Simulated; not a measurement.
{"material": "Zn₀.₄₃₇₅Cd₀.₅₆₂₅Se₀.₇₅Te₀.₂₅/InP on InP(110)", "family": "junctions between semiconductors of different families", "design": {"substrate": "InP", "face": "110", "first": "Zn0.4375Cd0.5625Se0.75Te0.25", "second": "InP"}, "junction": "Zn₀.₄₃₇₅Cd₀.₅₆₂₅Se₀.₇₅Te₀.₂₅/InP on InP(110)", "substrate": "InP", "face": "110", "method": "VASP. Each layer is strained to the substrate's lattice and relaxed in r²SCAN+rVV10. Its band edges are HSE06's, plus the shift that spin–orbit coupling gives the valence edge in r²SCAN. A superlattice of the two, relaxed in r²SCAN, lines them up. An alloy's conduction edge is the centre of its lowest unfolded valley. Its valence edge comes from the centre of its cell's three top levels, split again by the standard three-band formula, with its parents' calculated splitting under this strain and the cell's own strength of spin–orbit coupling.", "check_against_measurements": {"summary": "Against 14 measured junctions between families, the barrier for holes missed by 0.38 eV on average and by up to 0.75. Ten have germanium or its tin alloy as one side, six of them from one laboratory, and all ten steps came out too large in size. Only two join a III–V to a II–VI, and both came out about 0.2 eV too small. The other two, with silicon and copper chloride, came out 0.6 eV too small, and silicon-rich layers were left out of these rules after that was seen. Ten were measured on (001), where the offset depends on the interface's make-up, and all were calculated on (110). Barriers for electrons missed by 0.34 on average, their changes were no better than predicting none, and the gaps weren't scored.", "properties": {"barrier for holes": {"bar": "missed, with values 0.38 eV off on average against a bar of 0.34, though its error in a change is 0.17 where predicting no change has 0.49", "least_change_taken_as_resolved": "0.65 eV"}}, "failed": {"barrier for electrons": "an error in a change of 0.34 eV, against a bar of 0.17 and 0.33 for predicting no change"}}, "limits": "The atoms are at rest and the interfaces abrupt. Each layer is taken as coherent and uniform, whether or not it could be grown so. This method's gaps are mostly too small, by up to about 0.3 eV in cubic III–V compounds, 0.5 in cubic II–VI ones and 0.9 in ZnO, so it can close a narrow gap that is really open. Real interfaces between families mix and dope each other, which is left out. Against the centre of the top levels in cells of 256 atoms, in r²SCAN without spin–orbit coupling, an alloy's valence edge was mostly within 0.04 eV, but up to 0.12 too low in alloys of very unlike anions, whose highest, partly localised level lay up to 0.18 above it. The small cell also mixes the valleys, so the conduction edge can lie 0.3 eV above the cell's lowest level, and is then uncertain by about 0.1.", "definition": "A barrier is the step in energy that a carrier meets in passing from the first layer into the second, as the mean of the superlattice's two interfaces. For electrons it is the second layer's conduction edge less the first's, and for holes the first layer's valence edge less the second's.", "barriers_eV": {"HSE06": {"electrons": -0.034, "holes": -0.123}, "HSE06 with spin–orbit coupling": {"electrons": -0.034, "holes": -0.001}}, "alignment_as_calculated": "of type I, with both carriers in the second layer, though its smaller barrier is near enough to zero for the method's error to change the type", "first_layer": {"material": "Zn0.4375Cd0.5625Se0.75Te0.25", "cell": "one special quasirandom structure of 32 atoms", "unstrained_a_by_Vegards_law_A": 6.017, "mean_strain_in_plane_percent": -2.19, "strain_along_growth_axis_percent": 1.88, "mean_tensile_stress_in_plane_GPa": -1.9, "mean_bond_lengths_A": {"Cd–Se": 2.631, "Cd–Te": 2.763, "Zn–Se": 2.461, "Zn–Te": 2.605}, "band_gap_eV": {"HSE06": 1.568, "HSE06 with spin–orbit coupling": 1.419}, "HSE06_valleys_above_conduction_edge_eV": {"Γ": [0.0], "L": [1.57, 1.57, 1.31, 1.28], "X": [1.9, 1.9, 1.58], "Δ": [2.0, 2.0, 1.69]}, "splitting_of_top_two_valence_bands_from_its_parents_under_this_strain_eV": 0.129, "small_cells_own_highest_level_above_the_valence_edge_eV": 0.003, "structure_before_relaxing": {"cell_A": [[8.323, 0.0, 0.0], [0.0, 11.77, 0.0], [0.0, 0.0, 8.623]], "symbols": ["Cd", "Se", "Zn", "Se", "Cd", "Se", "Cd", "Se", "Cd", "Se", "Zn", "Se", "Cd", "Se", "Zn", "Se", "Zn", "Te", "Cd", "Se", "Zn", "Se", "Cd", "Te", "Zn", "Se", "Zn", "Te", "Cd", "Se", "Cd", "Te"], "positions_A": [[0.0, 0.0, 1.078], [0.0, 1.471, 3.234], [2.081, 2.942, 3.234], [2.081, 4.414, 1.078], [0.0, 0.0, 5.39], [0.0, 1.471, 7.545], [2.081, 2.942, 7.545], [2.081, 4.414, 5.39], [0.0, 5.885, 1.078], [0.0, 7.356, 3.234], [2.081, 8.828, 3.234], [2.081, 10.299, 1.078], [0.0, 5.885, 5.39], [0.0, 7.356, 7.545], [2.081, 8.828, 7.545], [2.081, 10.299, 5.39], [4.161, 0.0, 1.078], [4.161, 1.471, 3.234], [6.242, 2.942, 3.234], [6.242, 4.414, 1.078], [4.161, 0.0, 5.39], [4.161, 1.471, 7.545], [6.242, 2.942, 7.545], [6.242, 4.414, 5.39], [4.161, 5.885, 1.078], [4.161, 7.356, 3.234], [6.242, 8.828, 3.234], [6.242, 10.299, 1.078], [4.161, 5.885, 5.39], [4.161, 7.356, 7.545], [6.242, 8.828, 7.545], [6.242, 10.299, 5.39]]}, "structure_after_relaxing": {"cell_A": [[8.323, 0.0, 0.0], [0.0, 11.77, 0.0], [0.0, 0.0, 8.669]], "symbols": ["Cd", "Se", "Zn", "Se", "Cd", "Se", "Cd", "Se", "Cd", "Se", "Zn", "Se", "Cd", "Se", "Zn", "Se", "Zn", "Te", "Cd", "Se", "Zn", "Se", "Cd", "Te", "Zn", "Se", "Zn", "Te", "Cd", "Se", "Cd", "Te"], "positions_A": [[0.175, 0.052, 1.113], [0.126, 1.581, 3.237], [2.061, 3.035, 3.235], [2.182, 4.413, 1.211], [0.145, 0.043, 5.389], [0.041, 1.478, 7.598], [2.142, 3.046, 7.609], [2.102, 4.325, 5.3], [0.043, 5.945, 1.132], [0.057, 7.575, 3.214], [2.149, 8.9, 3.21], [2.168, 10.138, 1.059], [0.158, 6.07, 5.36], [0.183, 7.4, 7.613], [2.124, 8.854, 7.612], [2.167, 10.095, 5.434], [4.02, -0.074, 1.009], [3.997, 1.313, 3.246], [6.217, 2.956, 3.149], [6.115, 4.563, 1.068], [4.025, -0.096, 5.489], [4.063, 1.219, 7.589], [6.132, 2.845, 7.724], [6.255, 4.454, 5.467], [4.085, 5.943, 1.135], [4.127, 7.427, 3.111], [6.207, 8.745, 3.21], [6.194, 10.298, 1.149], [4.04, 6.076, 5.369], [3.982, 7.272, 7.726], [6.211, 8.653, 7.604], [6.178, 10.233, 5.337]]}}, "second_layer": {"material": "InP", "cell": "four atoms", "unstrained_a_by_Vegards_law_A": 5.885, "mean_strain_in_plane_percent": 0.0, "strain_along_growth_axis_percent": -0.0, "mean_tensile_stress_in_plane_GPa": -0.0, "mean_bond_lengths_A": {"In–P": 2.548}, "band_gap_eV": {"HSE06": 1.411, "HSE06 with spin–orbit coupling": 1.384}, "HSE06_valleys_above_conduction_edge_eV": {"Γ": [0.0], "L": [0.81, 0.81, 0.81, 0.81], "X": [0.97, 0.97, 0.97], "Δ": [1.04, 1.04, 1.04]}, "r2SCAN_splitting_of_top_two_valence_bands_eV": 0.0, "structure_before_relaxing": {"cell_A": [[4.161, 0.0, 0.0], [0.0, 5.885, 0.0], [0.0, 0.0, 4.161]], "symbols": ["In", "P", "In", "P"], "positions_A": [[0.0, 0.0, 1.04], [0.0, 1.471, 3.121], [2.081, 2.942, 3.121], [2.081, 4.414, 1.04]]}, "structure_after_relaxing": {"cell_A": [[4.161, 0.0, 0.0], [0.0, 5.885, 0.0], [0.0, 0.0, 4.161]], "symbols": ["In", "P", "In", "P"], "positions_A": [[0.0, 0.0, 1.04], [0.0, 1.471, 3.121], [2.081, 2.942, 3.121], [2.081, 4.414, 1.04]]}}, "superlattice_before_relaxing": {"cell_A": [[8.323, 0.0, 0.0], [0.0, 11.77, 0.0], [0.0, 0.0, 33.984]], "symbols": ["Cd", "Se", "Zn", "Se", "Cd", "Se", "Cd", "Se", "Cd", "Se", "Zn", "Se", "Cd", "Se", "Zn", "Se", "Zn", "Te", "Cd", "Se", "Zn", "Se", "Cd", "Te", "Zn", "Se", "Zn", "Te", "Cd", "Se", "Cd", "Te", "Cd", "Se", "Zn", "Se", "Cd", "Se", "Cd", "Se", "Cd", "Se", "Zn", "Se", "Cd", "Se", "Zn", "Se", "Zn", "Te", "Cd", "Se", "Zn", "Se", "Cd", "Te", "Zn", "Se", "Zn", "Te", "Cd", "Se", "Cd", "Te", "In", "P", "In", "P", "In", "P", "In", "P", "In", "P", "In", "P", "In", "P", "In", "P", "In", "P", "In", "P", "In", "P", "In", "P", "In", "P", "In", "P", "In", "P", "In", "P", "In", "P", "In", "P", "In", "P", "In", "P", "In", "P", "In", "P", "In", "P", "In", "P", "In", "P", "In", "P", "In", "P", "In", "P", "In", "P", "In", "P", "In", "P", "In", "P"], "positions_A": [[0.175, 0.052, 1.113], [0.126, 1.581, 3.237], [2.061, 3.035, 3.235], [2.182, 4.413, 1.211], [0.145, 0.043, 5.389], [0.041, 1.478, 7.598], [2.142, 3.046, 7.609], [2.102, 4.325, 5.3], [0.043, 5.945, 1.132], [0.057, 7.575, 3.214], [2.149, 8.9, 3.21], [2.168, 10.138, 1.059], [0.158, 6.07, 5.36], [0.183, 7.4, 7.613], [2.124, 8.854, 7.612], [2.167, 10.095, 5.434], [4.02, 11.696, 1.009], [3.997, 1.313, 3.246], [6.217, 2.956, 3.149], [6.115, 4.563, 1.068], [4.025, 11.674, 5.489], [4.063, 1.219, 7.589], [6.132, 2.845, 7.724], [6.255, 4.454, 5.467], [4.085, 5.943, 1.135], [4.127, 7.427, 3.111], [6.207, 8.745, 3.21], [6.194, 10.298, 1.149], [4.04, 6.076, 5.369], [3.982, 7.272, 7.726], [6.211, 8.653, 7.604], [6.178, 10.233, 5.337], [0.175, 0.052, 9.782], [0.126, 1.581, 11.906], [2.061, 3.035, 11.904], [2.182, 4.413, 9.881], [0.145, 0.043, 14.058], [0.041, 1.478, 16.267], [2.142, 3.046, 16.279], [2.102, 4.325, 13.969], [0.043, 5.945, 9.802], [0.057, 7.575, 11.883], [2.149, 8.9, 11.88], [2.168, 10.138, 9.729], [0.158, 6.07, 14.029], [0.183, 7.4, 16.282], [2.124, 8.854, 16.282], [2.167, 10.095, 14.103], [4.02, 11.696, 9.678], [3.997, 1.313, 11.916], [6.217, 2.956, 11.818], [6.115, 4.563, 9.737], [4.025, 11.674, 14.159], [4.063, 1.219, 16.259], [6.132, 2.845, 16.393], [6.255, 4.454, 14.136], [4.085, 5.943, 9.804], [4.127, 7.427, 11.78], [6.207, 8.745, 11.88], [6.194, 10.298, 9.818], [4.04, 6.076, 14.039], [3.982, 7.272, 16.395], [6.211, 8.653, 16.273], [6.178, 10.233, 14.006], [0.0, 0.0, 18.379], [0.0, 1.471, 20.46], [2.081, 2.942, 20.46], [2.081, 4.414, 18.379], [0.0, 0.0, 22.54], [0.0, 1.471, 24.621], [2.081, 2.942, 24.621], [2.081, 4.414, 22.54], [0.0, 0.0, 26.702], [0.0, 1.471, 28.782], [2.081, 2.942, 28.782], [2.081, 4.414, 26.702], [0.0, 0.0, 30.863], [0.0, 1.471, 32.944], [2.081, 2.942, 32.944], [2.081, 4.414, 30.863], [0.0, 5.885, 18.379], [0.0, 7.356, 20.46], [2.081, 8.828, 20.46], [2.081, 10.299, 18.379], [0.0, 5.885, 22.54], [0.0, 7.356, 24.621], [2.081, 8.828, 24.621], [2.081, 10.299, 22.54], [0.0, 5.885, 26.702], [0.0, 7.356, 28.782], [2.081, 8.828, 28.782], [2.081, 10.299, 26.702], [0.0, 5.885, 30.863], [0.0, 7.356, 32.944], [2.081, 8.828, 32.944], [2.081, 10.299, 30.863], [4.161, 0.0, 18.379], [4.161, 1.471, 20.46], [6.242, 2.942, 20.46], [6.242, 4.414, 18.379], [4.161, 0.0, 22.54], [4.161, 1.471, 24.621], [6.242, 2.942, 24.621], [6.242, 4.414, 22.54], [4.161, 0.0, 26.702], [4.161, 1.471, 28.782], [6.242, 2.942, 28.782], [6.242, 4.414, 26.702], [4.161, 0.0, 30.863], [4.161, 1.471, 32.944], [6.242, 2.942, 32.944], [6.242, 4.414, 30.863], [4.161, 5.885, 18.379], [4.161, 7.356, 20.46], [6.242, 8.828, 20.46], [6.242, 10.299, 18.379], [4.161, 5.885, 22.54], [4.161, 7.356, 24.621], [6.242, 8.828, 24.621], [6.242, 10.299, 22.54], [4.161, 5.885, 26.702], [4.161, 7.356, 28.782], [6.242, 8.828, 28.782], [6.242, 10.299, 26.702], [4.161, 5.885, 30.863], [4.161, 7.356, 32.944], [6.242, 8.828, 32.944], [6.242, 10.299, 30.863]]}, "superlattice_after_relaxing": {"cell_A": [[8.323, 0.0, 0.0], [0.0, 11.77, 0.0], [0.0, 0.0, 33.984]], "symbols": ["Cd", "Se", "Zn", "Se", "Cd", "Se", "Cd", "Se", "Cd", "Se", "Zn", "Se", "Cd", "Se", "Zn", "Se", "Zn", "Te", "Cd", "Se", "Zn", "Se", "Cd", "Te", "Zn", "Se", "Zn", "Te", "Cd", "Se", "Cd", "Te", "Cd", "Se", "Zn", "Se", "Cd", "Se", "Cd", "Se", "Cd", "Se", "Zn", "Se", "Cd", "Se", "Zn", "Se", "Zn", "Te", "Cd", "Se", "Zn", "Se", "Cd", "Te", "Zn", "Se", "Zn", "Te", "Cd", "Se", "Cd", "Te", "In", "P", "In", "P", "In", "P", "In", "P", "In", "P", "In", "P", "In", "P", "In", "P", "In", "P", "In", "P", "In", "P", "In", "P", "In", "P", "In", "P", "In", "P", "In", "P", "In", "P", "In", "P", "In", "P", "In", "P", "In", "P", "In", "P", "In", "P", "In", "P", "In", "P", "In", "P", "In", "P", "In", "P", "In", "P", "In", "P", "In", "P", "In", "P"], "positions_A": [[0.134, 0.131, 1.017], [0.141, 1.549, 3.231], [2.061, 3.027, 3.205], [2.184, 4.423, 1.17], [0.146, 0.003, 5.373], [0.038, 1.442, 7.579], [2.135, 3.012, 7.573], [2.099, 4.312, 5.273], [0.037, 5.995, 1.028], [0.064, 7.543, 3.188], [2.159, 8.863, 3.245], [2.167, 10.216, 1.154], [0.157, 6.055, 5.346], [0.178, 7.377, 7.603], [2.12, 8.826, 7.623], [2.172, 10.066, 5.448], [4.035, 11.808, 0.955], [3.995, 1.301, 3.27], [6.231, 2.907, 3.143], [6.139, 4.511, 1.048], [4.026, 11.652, 5.496], [4.067, 1.193, 7.585], [6.136, 2.82, 7.691], [6.256, 4.436, 5.439], [4.129, 5.975, 0.988], [4.126, 7.378, 3.065], [6.204, 8.689, 3.188], [6.176, 10.298, 1.136], [4.043, 6.057, 5.343], [3.985, 7.251, 7.702], [6.211, 8.639, 7.584], [6.172, 10.203, 5.299], [0.165, 0.027, 9.771], [0.126, 1.566, 11.889], [2.059, 3.028, 11.881], [2.181, 4.385, 9.844], [0.139, -0.024, 13.994], [0.029, 1.355, 16.259], [2.103, 3.013, 16.279], [2.084, 4.303, 13.957], [0.039, 5.912, 9.787], [0.059, 7.53, 11.878], [2.15, 8.85, 11.866], [2.16, 10.112, 9.726], [0.148, 6.064, 14.054], [0.154, 7.404, 16.328], [2.105, 8.924, 16.356], [2.161, 10.044, 14.077], [4.019, 11.658, 9.664], [3.992, 1.296, 11.884], [6.214, 2.937, 11.799], [6.112, 4.532, 9.711], [4.027, 11.616, 14.09], [4.107, 1.253, 16.131], [6.192, 2.871, 16.426], [6.264, 4.424, 14.123], [4.084, 5.913, 9.77], [4.125, 7.379, 11.755], [6.207, 8.688, 11.871], [6.191, 10.26, 9.817], [4.043, 6.036, 14.022], [4.029, 7.379, 16.31], [6.247, 8.84, 16.441], [6.177, 10.171, 14.001], [0.034, -0.07, 18.479], [0.006, 1.506, 20.473], [2.085, 2.971, 20.469], [2.093, 4.403, 18.377], [0.004, 0.034, 22.559], [0.003, 1.503, 24.64], [2.084, 2.973, 24.641], [2.084, 4.436, 22.557], [0.002, 0.026, 26.715], [-0.005, 1.485, 28.799], [2.077, 2.952, 28.795], [2.08, 4.44, 26.725], [-0.006, 0.044, 30.909], [0.004, 1.558, 32.952], [2.108, 2.944, 32.909], [2.089, 4.441, 30.865], [0.023, 5.838, 18.471], [-0.002, 7.384, 20.486], [2.079, 8.85, 20.431], [2.084, 10.238, 18.292], [0.002, 5.905, 22.562], [0.002, 7.385, 24.633], [2.082, 8.859, 24.617], [2.081, 10.325, 22.525], [0.002, 5.915, 26.714], [-0.005, 7.381, 28.793], [2.072, 8.862, 28.806], [2.078, 10.32, 26.712], [-0.001, 5.892, 30.867], [0.009, 7.368, 32.914], [2.101, 8.769, 32.887], [2.081, 10.344, 30.895], [4.135, -0.07, 18.444], [4.162, 1.502, 20.447], [6.244, 2.983, 20.47], [6.235, 4.438, 18.393], [4.161, 0.032, 22.542], [4.158, 1.494, 24.635], [6.239, 2.966, 24.645], [6.242, 4.433, 22.566], [4.157, 0.023, 26.721], [4.16, 1.49, 28.808], [6.24, 2.962, 28.789], [6.24, 4.445, 26.72], [4.156, 0.048, 30.916], [4.135, 1.432, 33.062], [6.194, 2.916, 32.906], [6.226, 4.434, 30.868], [4.145, 5.857, 18.489], [4.165, 7.396, 20.501], [6.246, 8.864, 20.505], [6.247, 10.326, 18.448], [4.163, 5.907, 22.571], [4.159, 7.382, 24.647], [6.241, 8.851, 24.642], [6.244, 10.335, 22.579], [4.157, 5.917, 26.736], [4.16, 7.397, 28.813], [6.244, 8.866, 28.783], [6.242, 10.33, 26.71], [4.155, 5.913, 30.886], [4.141, 7.278, 33.026], [6.213, 8.723, 32.813], [6.231, 10.339, 30.86]]}, "run_times": ["r²SCAN+rVV10 relaxation of a strained layer in VASP, 2 runs (4 to 32 atoms): 53 to 2,465 s each on 16 vCPUs (Intel Xeon).", "r²SCAN and HSE06 levels of a strained layer in VASP, 2 runs (4 to 32 atoms): 90 to 2,278 s each on 16 vCPUs (Intel Xeon).", "r²SCAN levels of a strained layer, without and with spin–orbit coupling, in VASP, 2 runs (4 to 32 atoms): 52 to 1,074 s each on 16 vCPUs (AMD EPYC, Intel Xeon).", "r²SCAN relaxation of the superlattice in VASP, 2 runs (128 atoms): 2,275 to 4,895 s each on 60 vCPUs (AMD EPYC)."]}